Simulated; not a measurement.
{"formula": "LiPbSbS3", "space_group": "P2_1/m", "property": "relaxed structure and formation energy", "method": {"name": "r²SCAN", "program": "dft", "known_error": "On layered and molecular crystals in our tests, it missed measured formation enthalpies by 0.09 eV per atom on average, and without dispersion forces made volumes 4% too large. Its competing phases and elements may have used any of our builds. Put on one zero, their energies agreed within 0.13 meV per atom in nine of ten, but about one magnetic run in fifty ended in another state."}, "notes": ["A learned potential took the relaxation's first steps, and DFT finished it. No distortion of lower symmetry was looked for, except any that an order of spins or orbitals brings, so the crystal may be unstable against one.", "The values with spin–orbit coupling rest on a further run, with no atom moved. All the others leave it out. In our tests on four compounds of Pb, formation energies lay 0.12 eV per atom below measured enthalpies on average without the coupling, and 0.03 below with it.", "The hull is built from a list of measured and predicted phases of these elements, in the same method. Most of those were relaxed by a learned potential and then loosely by DFT, which in a few left the potential's cell as it was.", "Without spin–orbit coupling, which lowers free atoms of Tl, Pb, Bi and Po, the cohesive energy is too high.", "A label such as S1 counts that element's sites, in the structure's order.", "The formation energy is relative to bcc Li, fcc Pb, rhombohedral Sb and orthorhombic S₈.", "Our list of phases has no other structure of this formula, so none was compared.", "Without spin–orbit coupling, the gap in r²SCAN of a compound of Pb, Bi or Po can be far wider than the real one, as it is in PbTe and Bi₂Te₃.", "With spin–orbit coupling a gap in r²SCAN is usually too narrow, so it needn't be nearer the real one than the gap without."], "structure": {"cell": {"a": 8.511, "b": 3.998, "c": 8.605, "beta": 102.1}, "sites": [["Li", "2e", 0.0792, 0.25, 0.0885], ["Pb", "2e", 0.2251, 0.25, 0.7305], ["Sb", "2e", 0.6819, 0.25, 0.6739], ["S", "2e", 0.1262, 0.25, 0.3758], ["S", "2e", 0.5649, 0.25, 0.3086], ["S", "2e", 0.7946, 0.25, 0.9689]], "relaxed_in": "r²SCAN", "before_relaxation": {"source": "a calculated one from the Alexandria database", "space_group": "P2_1/m", "cell": {"a": 8.421, "b": 4.003, "c": 8.583, "beta": 101.78}, "sites": [["Li", "2e", 0.0819, 0.25, 0.0869], ["Pb", "2e", 0.2116, 0.25, 0.7357], ["Sb", "2e", 0.6772, 0.25, 0.6683], ["S", "2e", 0.1192, 0.25, 0.3736], ["S", "2e", 0.5667, 0.25, 0.3229], ["S", "2e", 0.7907, 0.25, 0.9793]]}}, "values": {"formation_energy_eV_per_atom": -0.661, "energy_above_hull_meV_per_atom": 86, "cohesive_energy_eV_per_atom": 3.3, "band_gap_eV": 1.12, "gap_is_direct": false, "least_direct_gap_eV": 1.19, "density_g_per_cm3": 5.01, "volume_Å3_per_atom": 23.86, "magnetic_order": "none", "formation_energy_with_spin_orbit_eV_per_atom": -0.62, "band_gap_with_spin_orbit_eV": 0.96, "least_direct_gap_with_spin_orbit_eV": 1.01, "dimensions_of_bonding": 2, "is_polar": false, "nearest_neighbours_Å": {"Li–S": 2.37, "Sb–S": 2.52, "Pb–S": 2.75}, "neighbours": {"Li": "4 S (2 at 2.37 and 2 at 2.42 Å) [LiS₄ tetrahedron, angles 103 to 115°]", "Pb": "5 S (2 at 2.75, 1 at 2.99 and 2 at 3.30 Å) [2 more S at 3.55 Å]", "Sb": "6 S at 2.52 to 3.09 Å [SbS₆ octahedron, uneven bonds, angles 85 to 97°]", "S1": "1 Li at 2.42 Å, 2 Sb at 2.67 Å and 1 Pb at 2.99 Å", "S2": "2 Pb at 2.75 Å and 3 Sb (2 at 2.93 and 1 at 3.09 Å)", "S3": "3 Li (2 at 2.37 and 1 at 2.42 Å), 1 Sb at 2.52 Å and 2 Pb at 3.30 Å"}, "shortest_distances_of_other_pairs_Å": {"Li–Li": 2.7, "Li–Sb": 3.25, "Li–Pb": 3.55, "Pb–Pb": 4.0, "Sb–Sb": 4.0}, "lowest_mixture_of_other_formulas": [{"formula": "LiSbS2", "space_group": "Pnma", "share_of_atoms": 0.667, "formation_energy_eV_per_atom": -0.787, "structure_is_from": "our own calculations"}, {"formula": "PbS", "space_group": "Fm-3m", "share_of_atoms": 0.333, "formation_energy_eV_per_atom": -0.666, "structure_is_from": "the Materials Project"}], "energy_above_that_mixture_meV_per_atom": 86}, "notes_on_the_results": {"notes": ["Through its 4 S, Li shares edges with 2 Li, 1 Pb and 2 Sb, and corners with 2 Li (Li–S–Li 115°), 5 Pb and 1 Sb. Through its 5 S, Pb shares edges with 1 Li, 2 Pb and 3 Sb, and corners with 5 Li and 4 Sb. Through its 6 S, Sb shares edges with 2 Li, 3 Pb and 4 Sb, and corners with 1 Li and 4 Pb.", "The strongest bonds, judged by their lengths, form layers, and the shortest contact between those is Pb–S at 3.30 Å.", "No moments survive from a start with parallel spins.", "The band gap is indirect, from a point near k = (0.05, 0, −0.33) to a point near k = (0.11, 0, −0.05). At their nearest, the two edges' k-points lie 0.22 Å⁻¹ apart. The least direct gap lies at a point near k = (0.07, 0, −0.18). Here k is in the reciprocal axes of the conventional cell."]}, "run_times": {"relaxation_and_ground_state": ["The learned potential PET-MAD, first guess at the structure, which DFT may not use (12 atoms): 15 s on 4 vCPUs (AMD EPYC).", "r²SCAN single point, 2 runs (12 atoms): 10 s (24 k-points) and 22 s (36 k-points, spin-polarised) on 4 vCPUs (Intel Xeon).", "r²SCAN relaxation (12 atoms, 36 k-points, 10 steps): 20 s on 4 vCPUs (Intel Xeon).", "r²SCAN relaxation (12 atoms, 150 k-points, 5 steps): 11 s on 16 vCPUs (Intel Xeon).", "r²SCAN single point with band energies (12 atoms, 36 k-points, bands at 93 k-points): 5 s on 16 vCPUs (AMD EPYC).", "r²SCAN single point with band energies, 3 runs (12 atoms, 36 k-points): from 15 s (bands at 41 k-points) to 19 s (bands at 22 k-points) on 4 vCPUs (Intel Xeon), summing to 51 s.", "r²SCAN+SOC single point with band energies, 2 runs (12 atoms, 24 k-points): 5 s (bands at 17 k-points) and 13 s (with a search for the band edges over many further k-points) on 16 vCPUs.", "Together these used 17 vCPU-minutes."]}}